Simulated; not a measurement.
{"formula": "TiNiIr", "space_group": "P6_3/mmc", "property": "electric field gradients and quadrupole couplings", "method": {"name": "r²SCAN", "program": "our DFT code", "known_error": "These runs use's own PAW data, which differ from the ground state's."}, "notes": ["The gradients are for atoms at rest. Vzz is the tensor's principal value of largest size. A coupling is the size of eQVzz/h, for the isotope's tabulated quadrupole moment Q (Stone, IAEA, INDC(NDS)-0833, 2021).", "Spin–orbit coupling is left out, which can move the gradients at and beside Ir. In our tests it moved some heavy elements' by next to nothing, and Bi's in Bi₂Se₃ by over half."], "caution": "Some of these results are doubtful; see the notes after them.", "structure": {"cell": {"a": 4.145, "c": 5.309}, "sites": [["Ti", "2c", "1/3", "2/3", 0.25], ["Ni", "2d", "1/3", "2/3", 0.75], ["Ir", "2a", 0, 0, 0]], "relaxed_in": "r²SCAN", "starting_structure": "a guess, made by putting other elements into another crystal's structure, and relaxing or resizing it with learned potentials"}, "values": {"sites": {"Ti": {"Vzz_1e21_V_per_m2": 2.98, "asymmetry": 0.0, "isotope": "49Ti", "quadrupole_coupling_size_MHz": 17.8, "highest_NQR_line_MHz": 3.81}, "Ni": {"Vzz_1e21_V_per_m2": 2.99, "asymmetry": 0.0, "isotope": "61Ni", "quadrupole_coupling_size_MHz": 11.7, "highest_NQR_line_MHz": 5.85}, "Ir": {"Vzz_1e21_V_per_m2": -22.2, "asymmetry": 0.0, "Vzz_axis": "along c (towards a neighbouring Ir)", "isotope": "191Ir", "quadrupole_coupling_size_MHz": 438, "highest_NQR_line_MHz": 219}}}, "ground_state": {"method": "r²SCAN", "program": "our DFT code", "energy_above_hull_meV_per_atom": 0, "magnetic_order": "none"}, "notes_on_the_results": {"notes": ["By Löwdin's projections in our DFT code, Ir's d orbitals hold 8.02 electrons, and dxy + dx²−y² − (dxz + dyz)/2 − dz² is +0.06, with z along the axis of Vzz. These counts move charge from anions to cations, so they compare only between sites with like neighbours, and to about 0.03 electron. A positive imbalance makes Vzz more positive, but uneven p orbitals, which aren't counted, often outweigh it.", "The gradient at Ir is less sure than the known error says.", "The gradient at Ni is less sure than the known error says. In our repeats of gradients over 0.3 × 10²¹ V/m² that passed our other checks, our DFT code's and VASP's sizes differed by over a quarter at 17 of 48 sites of Ni, against 4% of the sites of most other elements.", "At Ti and Ni, a coarser mesh of k-points may change the gradient by up to a quarter, or by 0.04 × 10²¹ V/m² where it is small."]}, "run_times": {"this_property": ["Our DFT code, r²SCAN single point with electric field gradients (6 atoms, 6,400 k-points): 75 s on 4 vCPUs (Intel Xeon).", "Our DFT code, r²SCAN single point with electric field gradients on a coarser k-mesh as a check (6 atoms, 2,700 k-points): 15 s on 4 vCPUs (Intel Xeon).", "Our DFT code, r²SCAN single point (6 atoms, 1,440 k-points): 14 s on 4 vCPUs (AMD EPYC).", "Together these used 6.9 vCPU-minutes."]}}